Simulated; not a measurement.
{"formula": "HgCd4Te5", "space_group": "R3m", "property": "second-order optical susceptibility", "method": {"name": "r²SCAN perturbation theory to third order, for the electrons at low frequency with the ions held, on the structure from r²SCAN+rVV10", "program": "The DFT code, with our own scripts for the figures over directions", "known_error": "The error of these figures isn't known, since our tests against measurement counted no such run."}, "notes": ["The response has local fields but no excitons, and keeps r²SCAN's own gap, which is about 0.7 eV on its k-mesh, though a mesh can miss the band edges.", "If spin–orbit coupling, which this response leaves out, makes the real gap narrower than r²SCAN's is without it, the electrons' response is probably larger, and if it closes or inverts the gap these values don't hold.", "The remaining notes are on the crystal's structure and ground state.", "The ground state's two gaps alone don't show whether spin–orbit coupling has inverted the bands.", "Without spin–orbit coupling, a narrow gap in r²SCAN+rVV10 of a compound of Sb, Te, Hg or Tl can be too wide as well as too narrow.", "With spin–orbit coupling a gap in r²SCAN+rVV10 is usually too narrow, unless the bands are inverted, so it needn't be nearer the real one than the gap without."], "caution": "Some of these results are doubtful; see the notes after them.", "values": {"powder_d_pm_per_V": null, "largest_d_with_pump_and_harmonic_polarised_alike_pm_per_V": null}, "structure": {"cell": {"a": 4.61, "c": 56.435}, "sites": [["Hg", "3a", 0, 0, 0], ["Cd", "3a", 0, 0, 0.2], ["Cd", "3a", 0, 0, 0.3999], ["Cd", "3a", 0, 0, 0.5999], ["Cd", "3a", 0, 0, 0.8], ["Te", "3a", 0, 0, 0.0501], ["Te", "3a", 0, 0, 0.25], ["Te", "3a", 0, 0, 0.45], ["Te", "3a", 0, 0, 0.6499], ["Te", "3a", 0, 0, 0.85]], "relaxed_in": "r²SCAN+rVV10", "starting_structure": "a calculated one from the Alexandria database"}, "ground_state": {"method": "r²SCAN+rVV10", "program": "dft", "energy_above_hull_meV_per_atom": 2, "magnetic_order": "none"}, "notes_on_the_results": {"notes": ["This run failed a check, so its figures are only in these notes, as calculated, and aren't given as values. In r²SCAN+rVV10 the least direct gap is only 0.62 eV, under our limit of 0.7 eV, below which a response of third order depends strongly on the gap, and may not be converged.", "d = χ⁽²⁾/2 in pm/V, with x along a and z along c: d₂₂ = −133, d₃₃ = +131, d₃₁ = −77.1, and symmetry gives the rest.", "Kurtz and Perry's root mean square over orientations, as for a powder, is 122 pm/V. With the pump and its harmonic polarised alike, d reaches 175 pm/V, at θ = 71° from z and φ = −30° from x.", "The electrons' refractive index at low frequency is 2.973 for light polarised across c and 2.895 along it. Miller's ratio, the powder's d over the cube of the mean susceptibility of 7.69, is 0.268 pm/V. The run bounds its own numerical error at 0.04 pm/V in an entry of d."]}, "run_times": {"this_property": ["r²SCAN DFPT Raman tensors and χ⁽²⁾ with their ground state (10 atoms, 25 k-points, 200-point k-mesh for the density and further k-points of its own for the field's response): 30 min on 16 vCPUs (AMD EPYC)."]}}